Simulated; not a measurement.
{"formula": "Cd2Si2AsP3", "space_group": "C2", "property": "point defect", "of": {"defect": "P on Si's site"}, "method": {"name": "HSE06 supercell at one k-point, with the atoms held where r²SCAN left them after a search in PBEsol, and corrected for its size", "program": "VASP 6.6.1, with our DFT code for the band gap and the permittivities, and pydefect 0.10.1 for the correction", "known_error": "This sort of defect wasn't checked systematically, but donors' levels deeper than 0.1 eV were 0.3 eV from measured ones on average, and anion vacancies' 0.5 eV."}, "notes": ["Charges from +1 to −3 were calculated, in a supercell of 48 atoms whose images lie 10.5 Å apart. There, at one mean-value k-point, away from Γ, VASP relaxed 20 defect structures with PBEsol, and then, with r²SCAN, the best at each charge that the defect held. A relaxation stops, often at its first step in the second functional, once it is predicted to gain under 4 meV more in the first or 8 meV in the second, and that gain is counted. One that runs out of steps may have up to 50 meV left. The size correction (after Kumagai and Oba) uses a static permittivity of 12.1 to 12.8 by axis.", "Only the nearest neighbours are listed, so longer bonds may be left out.", "The remaining notes are on the crystal's structure and ground state.", "The gap in r²SCAN is typically 20 to 30% too narrow, by our tests."], "caution": "Some of these results are doubtful; see the notes after them.", "structure": {"cell": {"a": 12.007, "b": 5.73, "c": 5.77, "beta": 118.15}, "sites": [["Cd", "4c", 0.1289, 0, 0.8713], ["Si", "4c", 0.1271, 0.4871, 0.3822], ["As", "2a", 0, 0.7016, 0], ["P", "2b", 0, 0.2861, 0.5], ["P", "4c", 0.2497, 0.2394, 0.2969]], "relaxed_in": "r²SCAN", "starting_structure": "a calculated one from the Open Quantum Materials Database"}, "values": {"host_band_gap_eV": 1.91, "stable_charges": null, "transition_levels": [{"charges": "+1/-1", "above_valence_band_eV": null, "below_conduction_band_eV": null}]}, "ground_state": {"method": "r²SCAN", "program": "our DFT code", "energy_above_hull_meV_per_atom": 3, "magnetic_order": "none"}, "notes_on_the_results": {"notes": ["VASP then ran HSE06 on five of the defect's structures and on the perfect cell, with the atoms held. Those are the states that were stable in r²SCAN or might become so, and the hybrid hasn't tested any other charge. The valence-band top is the perfect cell's highest level, moved by r²SCAN's step from its k-point to the true top, and the gap of 1.9 eV is HSE06's by our DFT code.", "As the Fermi level rises through the gap, the defect's charge seems to go from +1 to −1. (+1/−1) isn't settled: at a charge of 0, the study in r²SCAN, with self-interaction taken out, traps its electron, and the hybrid binds it less than that study does, and by under 0.6 eV if at all, on a structure from that study. Whatever that state's energy, the charges +1 and −1 cross 1.70 eV above the valence-band top and 0.21 eV below the conduction-band bottom, so the donor level is at least that deep. The charge of −1 may not be stable at all, since the state at a charge of 0 may lie lower.", "Counting from the valence-band top, the study from r²SCAN's energies, in the same gap, has (+1/0) at 1.58 eV; (0/−1) at 1.69 eV. That study's energy at a charge of 0 isn't plain r²SCAN's, whose self-interaction tends to spread a carrier. The trapped electron's energy is taken from its orbital, as calculated in the same structure without that carrier. Not all of that study's levels are settled.", "At a charge of +1, it has 3 P at 2.21 Å and 1 As at 2.34 Å, where Si had 3 P at 2.26 Å and 1 As at 2.35 Å. At a charge of −1, it has 2 P at 2.21 to 2.24 Å and 1 As at 2.31 Å, where Si had 3 P at 2.26 Å and 1 As at 2.35 Å (of which 1 P is now 3.45 Å away), and lies 1.3 Å off the site.", "With self-interaction taken out, the study in r²SCAN traps an electron 0.34 eV from the conduction-band bottom, at a charge of 0. Methods can differ by half an eV or more on such a carrier, even on one structure.", "These further numbers aren't settled. A state at a charge of 0 isn't counted, since a carrier is bound less than in r²SCAN with its self-interaction taken out. If it is counted, then by HSE06's own states, at +1, 0, −1 and −2, the metastable (+1/0) lies 0.15 eV below the conduction-band bottom."]}, "run_times": {"this_property": ["Our DFT code, r²SCAN single point (8 atoms, 60 k-points): 8 s on 4 vCPUs (AMD EPYC).", "Our DFT code, HSE06 single point with band energies (8 atoms, 60 k-points, bands at 5 k-points): 96 s on 16 vCPUs (AMD EPYC).", "Our DFT code, r²SCAN single point with band energies (8 atoms, 5×5×5 k-mesh, bands at 4 k-points): 11 s on 4 vCPUs (AMD EPYC).", "Our DFT code, r²SCAN DFPT Γ-point phonons, permittivity and Born charges with their ground state (8 atoms, 96 k-points, further k-points of its own for the field's response): 45 s on 16 vCPUs (AMD EPYC).", "pydefect, finite-size charge corrections, 27 runs: 1 to 3 s each on 4 vCPUs, summing to 54 s.", "Its runs, timed or not, include those on the perfect crystal, and the semilocal search for the defect's structures."]}}